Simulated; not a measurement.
{"formula": "Ti6VIr5", "space_group": "Cmmm", "property": "Mössbauer parameters", "of": {"nucleus": "193Ir"}, "method": {"name": "r²SCAN", "program": "dft", "known_error": "These runs use's own PAW data, which differ from the ground state's."}, "notes": ["Spin–orbit coupling is left out, which can move the gradients at and beside Ir. In our tests it moved some heavy elements' by next to nothing, and Bi's in Bi₂Se₃ by over half."], "caution": "Some of these results are doubtful; see the notes after them.", "structure": {"cell": {"a": 4.294, "b": 12.875, "c": 6.398}, "sites": [["Ti", "4k", 0, 0, 0.2429], ["Ti", "8n", 0, 0.3354, 0.245], ["V", "2b", 0.5, 0, 0], ["Ir", "2c", 0.5, 0, 0.5], ["Ir", "4i", 0, 0.1675, 0], ["Ir", "4j", 0, 0.1674, 0.5]], "relaxed_in": "r²SCAN", "starting_structure": "a calculated one from the Alexandria database"}, "values": {"sites": {"Ir1": {"isomer_shift_mm_per_s": 1.38, "quadrupole_splitting_mm_per_s": -2.64, "Vzz_1e21_V_per_m2": -17.1, "asymmetry": 0.02, "Vzz_axis": "along c"}, "Ir2": {"isomer_shift_mm_per_s": 1.85, "quadrupole_splitting_mm_per_s": 2.96, "Vzz_1e21_V_per_m2": 19.2, "asymmetry": 0.03, "Vzz_axis": "along c"}, "Ir3": {"isomer_shift_mm_per_s": 1.15, "quadrupole_splitting_mm_per_s": 0.57, "Vzz_1e21_V_per_m2": 3.71, "asymmetry": 0.07, "Vzz_axis": "along c"}}, "mean_isomer_shift_mm_per_s": 1.48}, "ground_state": {"method": "r²SCAN", "program": "dft", "energy_above_hull_meV_per_atom": 13, "magnetic_order": "none"}, "notes_on_the_results": {"notes": ["The parameters are for atoms at rest. Velocities are for the γ ray of 73 keV. The splitting has the sign of eQVzz, for the ground level's tabulated quadrupole moment Q of +751 mb (Stone, IAEA, INDC(NDS)-0833, 2021). A site's number counts its element's sites in the structure's order.", "At Ir3, a coarser mesh of k-points changes the quadrupole splitting by 0.04 mm/s.", "By Löwdin's projections in the DFT code, Ir1's d orbitals hold 7.97 electrons, and dxy + dx²−y² − (dxz + dyz)/2 − dz² is 0.00, with z along the axis of Vzz; Ir2's d orbitals hold 7.97 electrons, and dxy + dx²−y² − (dxz + dyz)/2 − dz² is −0.08, with z along the axis of Vzz; Ir3's d orbitals hold 8.04 electrons, and dxy + dx²−y² − (dxz + dyz)/2 − dz² is −0.08, with z along the axis of Vzz. These counts move charge from anions to cations, so they compare only between sites with like neighbours, and to about 0.03 electron. A positive imbalance makes Vzz more positive, but uneven p orbitals, which aren't counted, often outweigh it.", "The isomer shift is against Ir metal, from the density at the nucleus by a straight line that is fitted to the measured shifts of 7 sites. So few sites make the known error itself unsure, and five of them are complex ions, which we calculated in salts of our own choice."]}, "run_times": {"this_property": ["r²SCAN single point with electric field gradients (12 atoms, 1,050 k-points): 1.8 min on 4 vCPUs (Intel Xeon).", "r²SCAN single point with electric field gradients on a coarser k-mesh as a check (12 atoms, 480 k-points): 34 s on 4 vCPUs (Intel Xeon).", "r²SCAN single point (12 atoms, 480 k-points): 1.8 min on 4 vCPUs (Intel Xeon).", "Together these used 17 vCPU-minutes."]}}